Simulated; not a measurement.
{"formula": "SrPt4P6", "space_group": "C2/c", "property": "vacancy", "of": {"defect": "Sr vacancy", "charge": 0}, "method": {"name": "r²SCAN supercell, relaxed in a fixed cell", "program": "dft", "known_error": "In 25 pure metals the vacancy's energy was 0.3 eV from the measured one on average and up to 1.1 eV off, and five vacancies other than O's in compounds with a gap were 0.2 to 1.1 eV too low; no alloy or metallic compound was checked, and of magnetic compounds only two oxides, whose O vacancies were 0.3 and 0.9 eV too high."}, "notes": ["It is in a supercell of 88 atoms that repeats every 11.5 Å.", "In the compound the chemical potential of Sr is at most its element's, and wherever it is lower, the vacancy costs less by as much.", "This functional tends to spread holes that may really be localised, with a distortion and a deep level, and no starting structure was made to localise a single one.", "Only the neutral defect was calculated, though in a crystal with a gap a charged one may cost less.", "The values leave out spin–orbit coupling."], "caution": "Some of these results are doubtful; see the notes after them.", "values": {"formation_energy_with_its_atom_put_in_its_element_eV": 3.83, "the_same_with_no_atom_moved_eV": 4.05, "element_as": "fcc Sr (space group Fm-3m, ferromagnetic in r²SCAN, unlike the real metal; the moments lower that metal by about 8 meV per Sr atom)", "change_of_net_moment_muB": 0.0}, "structure": {"cell": {"a": 8.299, "b": 8.016, "c": 11.497, "beta": 90.66}, "sites": [["Sr", "4e", 0, 0.0994, 0.25], ["Pt", "4a", 0, 0, 0], ["Pt", "4b", 0, 0.5, 0], ["Pt", "8f", 0.2148, 0.2076, 0.7502], ["P", "8f", 0.1094, 0.4794, 0.6947], ["P", "8f", 0.1376, 0.2461, 0.9488], ["P", "8f", 0.2493, 0.365, 0.447]], "relaxed_in": "r²SCAN", "starting_structure": "a calculated one from the Materials Project"}, "ground_state": {"method": "r²SCAN", "program": "dft", "energy_above_hull_meV_per_atom": 0, "magnetic_order": "none"}, "notes_on_the_results": {"notes": ["Relaxing moves the nearest atoms: 6 Pt by 0.07 Å inwards on average; 2 P by 0.05 Å inwards.", "The crystal's gap in r²SCAN is 0.53 eV, and the vacancy leaves 2.0 holes in the valence band or near it. Electrons or holes crowd the band of so small a cell, and an estimate of that, 0.21 eV, has been taken off the energy. Even so, the vacancy's energy can lie 0.5 eV from a lone one's.", "A learned potential (PET-OMat) gave DFT its first guess, and found no other low minimum by pushing the atoms around this vacancy. A further starting structure for DFT had a new bond between two of the vacancy's anions. That gave no clearly lower form.", "The remaining notes are on the crystal's structure and ground state.", "At its size, the gap in r²SCAN is typically 20 to 40% too narrow, by our tests, and can be under half the real one."]}, "run_times": {"this_property": ["The learned potential PET-OMat, relaxations of a supercell with a vacancy (87 atoms, 1 defect position): 53 s on 16 vCPUs (AMD EPYC).", "r²SCAN relaxation in a fixed cell, 3 runs (9 k-points): from 43 s (88 atoms, 4 steps) to 69 s (87 atoms, 6 steps) on 16 vCPUs, summing to 3.0 min.", "r²SCAN single point, 6 runs (87 atoms): from 40 s to 78 s (both of those: 9 k-points, spin-polarised) on 16 vCPUs, summing to 6.1 min.", "r²SCAN single point (22 atoms, 36 k-points): 30 s on 4 vCPUs (Intel Xeon).", "Together these used 2.7 vCPU-hours.", "Its runs, timed or not, include those on the perfect crystal, but not any shared ones behind its element's energy."]}}